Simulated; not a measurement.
{"fragment": "H", "formula": "H", "covered_by": "Al(CH3)*, 5 in the cell, or 5.3 a nm²", "face": "NiAl(110)", "about": "Part of a network of reactions for the thermal atomic layer deposition of NiAl on itself. The slab was cut from the crystal at rev-vdW-DF2's lattice (a = 2.881 Å), and is 6.2 Å thick, with its lowest 50% of atoms held and Al and Ni outermost. In rev-vdW-DF2 it had the lowest surface energy of 8 endings of 5 low-index faces that aren't polar, each in its smallest cell, at chemical potentials midway between those of the film's equilibria with its two neighbouring solids. In rev-vdW-DF2's tests of this slab with Cl, CO and an adatom, a finer k-mesh than the energies' moved an energy of adsorption by up to 0.02 eV (1.2%), a wider cell (where the site was the same) by 0.01 eV (1.1%), and more held layers by 0.04 eV (2.9%), where the percentages are of those energies' mean size.", "method": "Plane-wave PAW DFT in our DFT code. rev-vdW-DF2 made the structures and vibrations, from starts that learned potentials proposed, and r²SCAN+rVV10, optB88-vdW and RPBE are single points on those structures. optB88-vdW is close kin to rev-vdW-DF2, so their agreement shows little. RPBE has no dispersion, so it binds large fragments too weakly, to the slab and to each other. A star marks what is adsorbed. Energies are electronic, with no zero-point energy unless they say so. PET-MAD ran with D3 dispersion. The slab is Al32Ni32, with its lowest 32 atoms held, in a cell of 0.94 nm² by 22.5 Å, with a dipole correction. Its k-mesh is 2×2 shifted for structures and 3×3 for energies, which are extrapolated from a Gaussian smearing of 0.2 eV. Each energy had a search for lower electronic states. rev-vdW-DF2's also tested for a magnet, and the other methods have spin only where it found one. In a bond or a structure the slab's atoms are marked (s) and the layer's (l), and z is from the slab's highest atom under the layer alone. Atoms count as bonded within 1.22 times the sum of their covalent radii plus 0.1 Å, and hollows of different stacking aren't told apart. Wavenumbers are with the slab held still, so by the reduced mass the stretch of a bond to one of its atoms is too low, by up to about half where that atom is much the lighter. The layer is held still too, so the stretch of a heavy atom's bond to one of its light atoms can be several times too low. The layer's copies are spectators, and whatever the equation names is added to them. Every structure has that same count, which stay whole on the slab but are arranged anew, and its energy is taken against the layer alone, as its own search arranged it, which needn't be the lowest way. What is added can squeeze the spectators into the rest of a small cell, which can cost more than on a wide face at this coverage. Only a metal atom that is added, bare or in a complex, may bond to spectators, and not if one of its ligands is their like. Any other bond to one counts as another species, and so as another step. Whether such a layer would form, or last at a process's temperature, isn't tested here.", "the_layer_alone_in_rev-vdW-DF2": {"copies_by_their_bonds": {"Al to 2 Al and 2 Ni": 5}, "contacts_of_bonding_length_between_copies": {"Al–Al": 2}}, "known_errors": ["Against 9 binding energies of H, O and small molecules on Ru, Rh and Ir, derived from measurements, the mean absolute error was 0.33 eV (29% of the mean size) in rev-vdW-DF2, 0.49 (43%) in r²SCAN+rVV10, 0.33 (29%) in optB88-vdW and 0.29 (25%) in RPBE. In rev-vdW-DF2, all of them were too strong. RPBE's error is mostly that of NH₃ and two alkanes, which it binds too weakly or not at all. In rev-vdW-DF2, 7 differences between them of over 0.2 eV (0.61 on average) were 25% off, and 100% had the right sign. So rev-vdW-DF2 missed our pass mark (0.2 eV and 25%, with differences under 50% off and 85% right in sign). Trends between faces are barely tested. No measured case had a halogen, a precursor or a large ligand, or was on Mo or a compound.", "That check is of clean faces. Among spectators only two values were checked, water's binding among O on Ru and CO's barrier to burning among O on Rh (with 0.44 of a layer, against the measured 0.5), and the mean absolute error was 0.18 eV (20% of the mean size) in rev-vdW-DF2, 0.33 (37%) in r²SCAN+rVV10, 0.18 (21%) in optB88-vdW and 0.27 (30%) in RPBE. These are too few for a pass.", "A lower arrangement may exist. A fragment that is no step's reactant has seldom had such a start.", "Of 161 random states and tops on covered faces, a search twice as long from another seed found one lower by over 0.1 eV for 29 (18%), by 1.12 eV at most, and only a higher one for 25. It found one for 1 of the 2 that had none.", "In 14 random cases with no spin in the narrower cells, VASP's r²SCAN+rVV10 gave the saddles' heights over their two ends within 0.008 eV of this program's on average (1.0% of their mean size), and 0.04 eV at worst."], "search": "The learned potential PET-MAD relaxed 72 starts, and then 32 changes to the lowest. Some were set aside, as a spectator broke up (11 starts); it bonded to a spectator (7 starts). Another learned potential relaxed the lowest again. DFT relaxed 5 of the proposed structures.", "reaction": "0.5 H2(g) → H*", "its_energy_eV": {"covered": {"rev-vdW-DF2": -0.18, "r²SCAN+rVV10": -0.3, "optB88-vdW": -0.13, "RPBE": -0.06, "range": "0.24 eV, 143% of their mean size (0.17 eV without RPBE)", "signs": "agree"}, "clean": {"rev-vdW-DF2": -0.31, "r²SCAN+rVV10": -0.45, "optB88-vdW": -0.25, "RPBE": -0.18}}, "rise_from_the_clean_face_eV": {"rev-vdW-DF2": 0.12, "r²SCAN+rVV10": 0.15, "optB88-vdW": 0.12, "RPBE": 0.12, "range": "0.03 eV, 24% of their mean size (0.03 eV without RPBE)", "signs": "agree"}, "in_rev-vdW-DF2": {"bonded": "H to 2 Ni", "bonded_on_the_clean_face": "H to 1 Al and 2 Ni", "bonds_to_the_slab_Å": {"H1–Ni(s)": [1.66, 1.71]}, "bader_charge_e": -0.39, "work_function_eV": {"the_layer_alone": 4.17, "with_it": 4.14}, "wavenumbers_cm-1": "373 926 1146", "to_the_nearest_spectators_Å": ["H1–Al(l) 2.98", "H1–Al(l) 4.09", "H1–Al(l) 5.04"], "structure_Å": "H1 0.00 0.00 0.75; Ni(s) 0.97 0.98 -0.27; Ni(s) -0.59 -1.25 -0.18; Al(l) -1.43 -2.42 1.75; Al(l) -3.21 2.29 1.83; Al(l) -4.93 -0.35 1.74"}, "run_times": ["a search for a fragment's layers with the learned potential PET-MAD (119 atoms): 1,716 s on 16 vCPUs (AMD EPYC).", "anneals by molecular dynamics, and relaxations with a learned potential, and not DFT (89 atoms): 105 s on one shared H100.", "relaxations with a learned potential, and not DFT, 2 runs (89 to 90 atoms): 1 s each on one shared H100.", "rev-vdW-DF2 relaxation of a slab in our DFT code, 10 runs (89 to 90 atoms): 74 to 447 s each on 16 vCPUs (AMD EPYC, Intel Xeon).", "rev-vdW-DF2 single point on a slab in our DFT code, with a search for lower electronic states, 4 runs (89 to 90 atoms): 101 to 463 s each on 16 vCPUs (AMD EPYC, Intel Xeon).", "a search for a fragment's poses with the learned potential PET-MAD (65 atoms): 31 s on 16 vCPUs (AMD EPYC).", "a search for a fragment's poses among spectators with the learned potential PET-MAD (90 atoms): 264 s on 16 vCPUs (Intel Xeon).", "r²SCAN+rVV10 single point on a slab in our DFT code, with a search for lower electronic states, 2 runs (89 to 90 atoms): 202 to 343 s each on 16 vCPUs (Intel Xeon).", "optB88-vdW single point on a slab in our DFT code, with a search for lower electronic states, 2 runs (89 to 90 atoms): 42 to 43 s each on 16 vCPUs (Intel Xeon).", "RPBE single point on a slab in our DFT code, with a search for lower electronic states, 2 runs (89 to 90 atoms): 26 to 54 s each on 16 vCPUs (AMD EPYC, Intel Xeon).", "rev-vdW-DF2 force constants of an adsorbate by finite differences in our DFT code (90 atoms): 63 s on 16 vCPUs (AMD EPYC)."]}